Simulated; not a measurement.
{"formula": "MoNi2", "space_group": "Immm", "property": "optical response and colour of a metal", "method": {"name": "r²SCAN", "program": "dft", "known_error": "In our tests on 21 metals, its reflectance near 633 nm missed the measured one by 4 percentage points in the median, but by 19 to 28 in copper, TiN and AuAl₂, and in an earlier test by 38 in VN."}, "notes": ["The spectrum is that of independent particles, without local fields or spin–orbit coupling. The free electrons' damping isn't calculated, but taken as 0.1 eV. The transitions between bands are smeared by 0.1 eV, and their lifetimes, which would smooth peaks and dips, are left out.", "A reflectance is a flat surface's at normal incidence, and the colour is that of its mirror reflection in daylight. They and ε are means over polarisations. The film is free-standing and has that mean ε, and the sunlight is AM1.5G. The sphere is far smaller than the wavelength, and a value for a range is a mean over photon energy. The dip is the lowest clear local minimum from 390 to 750 nm, and its place is only rough.", "The lowest plasmon is taken as the first energy at which ε₁ rises through zero with an ε₂ under 2, or under 5 if that zero is sharp. The strongest peak of energy loss can lie far higher. Over 8 eV ε₁ often grazes zero, so the plasmon can be many eV wide, and another zero could have counted. Its energy hasn't been tested against measurement."], "values": {"unscreened_plasma_energy_of_free_electrons_eV": 5.43, "least_unscreened_plasma_energy_over_polarisations_eV": 4.08, "polarisation_of_plasmon_and_onset": "along a", "lowest_plasmon_eV": 13.8, "interband_onset_eV": null, "reflectance_percent": {"450 nm": 65, "550 nm": 63, "633 nm": 59, "650 nm": 59}, "permittivity_at_633_nm": {"ε1": 8.7, "ε2": 34}, "dip_in_reflectance": {"wavelength_nm": 650, "reflectance_percent": 59}, "interband_ε2": {"0.5 eV": 44, "0.75 eV": 46, "1 eV": 47, "1.25 eV": 45, "1.5 eV": 41, "2 eV": 35, "3 eV": 27, "5 eV": 8.9}, "colour_CIELAB": {"L*": 83, "a*": -1, "b*": -2, "C*": 2}, "sunlight_absorbed_by_an_opaque_piece_percent": 35, "daylight_through_a_10_nm_film_percent": 10, "width_of_hyperbolic_range_eV": 0.0, "absorption_of_a_small_sphere_in_water_um2_per_um3": {"400 to 700 nm": 7.8, "700 to 1350 nm": 3.2}, "mean_interband_ε2_from_800_to_2500_nm": 44}, "structure": {"cell": {"a": 2.597, "b": 3.635, "c": 7.64}, "sites": [["Mo", "2a", 0, 0, 0], ["Ni", "4i", 0, 0, 0.3305]], "relaxed_in": "r²SCAN", "starting_structure": "a calculated one from the Materials Project"}, "ground_state": {"method": "r²SCAN", "program": "dft", "energy_above_hull_meV_per_atom": 6, "magnetic_order": "none"}, "notes_on_the_results": {"notes": ["The free electrons' plasma energy is 5.43 eV (7.0 along a, 4.8 along b and 4.1 along c). The plasmon is given for light polarised along a, where the crystal conducts best. That polarisation's ε₁ first rises through zero at 1.95 eV, but with an ε₂ of 29 that is too damped to count as a plasmon. The lowest zero that is sharp, or has little loss, is the plasmon at 13.80 eV.", "Up to 8 eV, the mean ε₂ of the transitions between bands has a local peak of 39 at 2.2 eV. For light polarised along a, the ε₂ of the transitions between bands is already over 1 at 0.3 eV, the lowest energy that is looked at, so no onset is given. A clear window, in which it stays under 1 just above the plasmon, is looked for only where the plasmon lies under 5 eV.", "At 633 nm, depending on the polarisation, it reflects 59% along a, 58% along b and 60% along c, a contrast of 2 points.", "The absorption of a small sphere of it in water has no strong, clear peak between 0.5 and 5 eV, but rises to 44 μm² per μm³ by 5 eV. The sphere's plasmon needs ε₁ near −3.5 and a small ε₂.", "From 0.54 eV to 1.94 eV, ε₁ is negative for one polarisation and positive for another, and that is the widest of several such stretches. But to count as hyperbolic it has to be larger in size than ε₂ in both, and no such range is 0.05 eV wide. Within that stretch it comes nearest at 0.62 eV, where ε is −64 + 79i along a, −31 + 60i along b and 19 + 22i along c."]}, "run_times": {"this_property": ["r²SCAN single point with independent-particle optics (3 atoms, 1,536 k-points, 28 empty bands, k·p interpolation between the k-points): 18 min on 4 vCPUs (AMD EPYC)."]}}